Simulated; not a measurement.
{"series": "Ions by the loss of I from SnHₙI, in the gas", "what_changes": "the number of H ligands, n", "about": "These values are gathered from the members' own records, and the series may have further members that aren't given here. A pair of members is compared in the methods that have both. The methods disagree on it if two put it in opposite orders, each by more than any stated margin, and it's otherwise too close to tell if one is within that margin. Signs are counted likewise. A percentage is null where the mean size is within the margin. Agreement between methods doesn't show that they're right.", "quantities": [{"quantity": "the threshold at 0 K of dissociative attachment, with the electron on what is lost, in eV", "methods_and_checks": ["A threshold is the least energy that an electron has to bring for the parts at rest, with no barrier or resonance calculated, and a negative one means that the step gives out energy. Single points in PySCF, in a triple-zeta basis with diffuse functions (quadruple zeta for CCSD(T)), on ωB97X-D3(BJ) structures, with a shared spin–orbit shift and, unless the value is vertical, zero-point energy. A member may never have been made. Each ion has the lowest form that any start reached. Other isomers weren't searched for, and may lie lower. Thresholds of attachment aren't checked against measurements."], "members": [{"member": "e⁻ + SnI → Sn + I⁻", "note": "One determinant may give only part of the spin–orbit lowering of the free Sn, so thresholds that produce it may be too high.", "ωB97M-V": -0.26, "PBE0-D3(BJ)": -0.13, "r²SCAN-D4": -0.15, "B2GP-PLYP-D3(BJ)": -0.09, "CCSD(T)": -0.27}, {"member": "e⁻ + SnHI → SnH + I⁻", "ωB97M-V": -0.34, "PBE0-D3(BJ)": -0.22, "r²SCAN-D4": -0.27, "B2GP-PLYP-D3(BJ)": -0.16, "CCSD(T)": -0.32}, {"member": "e⁻ + SnH2I → SnH2 + I⁻", "ωB97M-V": -1.29, "PBE0-D3(BJ)": -1.11, "r²SCAN-D4": -1.08, "B2GP-PLYP-D3(BJ)": -1.16, "CCSD(T)": -1.31}, {"member": "e⁻ + SnH3I → SnH3 + I⁻", "ωB97M-V": -0.24, "PBE0-D3(BJ)": -0.19, "r²SCAN-D4": -0.29, "B2GP-PLYP-D3(BJ)": -0.11, "CCSD(T)": -0.21}], "agreement": {"margin": 0.05, "all methods": {"on_each_member's_sign": {"agree": 4, "disagree": 0}, "on_each_pair's_order": {"agree": 3, "disagree": 1, "too_close_to_tell": 2}}, "PBE0-D3(BJ) against ωB97M-V": {"on_each_member's_sign": {"agree": 4, "disagree": 0}, "on_each_pair's_order": {"agree": 4, "disagree": 0, "too_close_to_tell": 2}, "mean_difference": 0.12, "mean_absolute_difference_as_percent_of_the_mean_size": 22.5, "mean_absolute_difference_in_changes_between_members_as_percent_of_their_mean_size": 12.4}, "r²SCAN-D4 against ωB97M-V": {"on_each_member's_sign": {"agree": 4, "disagree": 0}, "on_each_pair's_order": {"agree": 4, "disagree": 0, "too_close_to_tell": 2}, "mean_difference": 0.085, "mean_absolute_difference_as_percent_of_the_mean_size": 20.7, "mean_absolute_difference_in_changes_between_members_as_percent_of_their_mean_size": 25.4}, "B2GP-PLYP-D3(BJ) against ωB97M-V": {"on_each_member's_sign": {"agree": 4, "disagree": 0}, "on_each_pair's_order": {"agree": 4, "disagree": 0, "too_close_to_tell": 2}, "mean_difference": 0.153, "mean_absolute_difference_as_percent_of_the_mean_size": 28.6, "mean_absolute_difference_in_changes_between_members_as_percent_of_their_mean_size": 5.9}, "CCSD(T) against ωB97M-V": {"on_each_member's_sign": {"agree": 4, "disagree": 0}, "on_each_pair's_order": {"agree": 4, "disagree": 0, "too_close_to_tell": 2}, "mean_difference": 0.005, "mean_absolute_difference_as_percent_of_the_mean_size": 3.8, "mean_absolute_difference_in_changes_between_members_as_percent_of_their_mean_size": 5.6}}}, {"quantity": "the threshold at 0 K of dissociative ionisation, in eV", "methods_and_checks": ["A threshold is the least energy that an electron has to bring for the parts at rest, with no barrier or resonance calculated, and a negative one means that the step gives out energy. Single points in PySCF, in a triple-zeta basis with diffuse functions (quadruple zeta for CCSD(T)), on ωB97X-D3(BJ) structures, with a shared spin–orbit shift and, unless the value is vertical, zero-point energy. A member may never have been made. Each ion has the lowest form that any start reached. Other isomers weren't searched for, and may lie lower. The check that follows covers only the members that are marked as within it. On 16 measured thresholds of dissociative ionisation (of halomethanes, three hydrides and three carbonyls), ωB97M-V is off by a mean of 0.25 eV (2.1%), which passes the limit of 3% that was set beforehand, as do its trends."], "members": [{"member": "e⁻ + SnI → Sn⁺ + I + 2 e⁻", "ωB97M-V": 9.7, "PBE0-D3(BJ)": 9.99, "r²SCAN-D4": 10.11, "B2GP-PLYP-D3(BJ)": 9.89, "CCSD(T)": 9.8}, {"member": "e⁻ + SnHI → SnH⁺ + I + 2 e⁻", "ωB97M-V": 9.85, "PBE0-D3(BJ)": 10.1, "r²SCAN-D4": 10.2, "B2GP-PLYP-D3(BJ)": 10.02, "CCSD(T)": 9.93}, {"member": "e⁻ + SnH2I → SnH2⁺ (as loosely held pieces) + I + 2 e⁻", "note": "SnH2⁺ has 2 stretched or broken Sn–H bonds (2.47 Å) and 1 new H–H contact at a bonding distance (0.76 Å). Without the long bonds, its pieces are Sn (Hirshfeld charge +0.86) and H2 (Hirshfeld charge +0.14). So this value isn't comparable with an intact ion's.", "ωB97M-V": 9.36, "PBE0-D3(BJ)": 9.61, "r²SCAN-D4": 9.74, "B2GP-PLYP-D3(BJ)": 9.37, "CCSD(T)": 9.38}, {"member": "e⁻ + SnH3I → SnH3⁺ + I + 2 e⁻", "ωB97M-V": 10.25, "PBE0-D3(BJ)": 10.41, "r²SCAN-D4": 10.46, "B2GP-PLYP-D3(BJ)": 10.36, "CCSD(T)": 10.34}], "agreement": {"margin": 0.05, "all methods": {"on_each_member's_sign": {"agree": 4, "disagree": 0}, "on_each_pair's_order": {"agree": 6, "disagree": 0}}, "PBE0-D3(BJ) against ωB97M-V": {"on_each_member's_sign": {"agree": 4, "disagree": 0}, "on_each_pair's_order": {"agree": 6, "disagree": 0}, "mean_difference": 0.238, "mean_absolute_difference_as_percent_of_the_mean_size": 2.4, "mean_absolute_difference_in_changes_between_members_as_percent_of_their_mean_size": 13.8}, "r²SCAN-D4 against ωB97M-V": {"on_each_member's_sign": {"agree": 4, "disagree": 0}, "on_each_pair's_order": {"agree": 6, "disagree": 0}, "mean_difference": 0.338, "mean_absolute_difference_as_percent_of_the_mean_size": 3.4, "mean_absolute_difference_in_changes_between_members_as_percent_of_their_mean_size": 22.3}, "B2GP-PLYP-D3(BJ) against ωB97M-V": {"on_each_member's_sign": {"agree": 4, "disagree": 0}, "on_each_pair's_order": {"agree": 6, "disagree": 0}, "mean_difference": 0.12, "mean_absolute_difference_as_percent_of_the_mean_size": 1.2, "mean_absolute_difference_in_changes_between_members_as_percent_of_their_mean_size": 21.3}, "CCSD(T) against ωB97M-V": {"on_each_member's_sign": {"agree": 4, "disagree": 0}, "on_each_pair's_order": {"agree": 6, "disagree": 0}, "mean_difference": 0.0725, "mean_absolute_difference_as_percent_of_the_mean_size": 0.7, "mean_absolute_difference_in_changes_between_members_as_percent_of_their_mean_size": 8.9}}}, {"quantity": "the threshold at 0 K of dissociative attachment, with the electron on what remains, in eV", "methods_and_checks": ["A threshold is the least energy that an electron has to bring for the parts at rest, with no barrier or resonance calculated, and a negative one means that the step gives out energy. Single points in PySCF, in a triple-zeta basis with diffuse functions (quadruple zeta for CCSD(T)), on ωB97X-D3(BJ) structures, with a shared spin–orbit shift and, unless the value is vertical, zero-point energy. A member may never have been made. Each ion has the lowest form that any start reached. Other isomers weren't searched for, and may lie lower. Thresholds of attachment aren't checked against measurements."], "members": [{"member": "e⁻ + SnI → Sn⁻ + I", "ωB97M-V": 1.55, "PBE0-D3(BJ)": 1.58, "r²SCAN-D4": 1.5, "B2GP-PLYP-D3(BJ)": 1.71, "CCSD(T)": 1.43}, {"member": "e⁻ + SnHI → SnH⁻ + I", "ωB97M-V": 1.5, "PBE0-D3(BJ)": 1.54, "r²SCAN-D4": 1.42, "B2GP-PLYP-D3(BJ)": 1.67, "CCSD(T)": 1.45}, {"member": "e⁻ + SnH2I → SnH2⁻ + I", "ωB97M-V": 0.5, "PBE0-D3(BJ)": 0.62, "r²SCAN-D4": 0.58, "B2GP-PLYP-D3(BJ)": 0.63, "CCSD(T)": 0.46}, {"member": "e⁻ + SnH3I → SnH3⁻ + I", "ωB97M-V": 0.83, "PBE0-D3(BJ)": 0.95, "r²SCAN-D4": 0.87, "B2GP-PLYP-D3(BJ)": 0.98, "CCSD(T)": 0.84}], "agreement": {"margin": 0.05, "all methods": {"on_each_member's_sign": {"agree": 4, "disagree": 0}, "on_each_pair's_order": {"agree": 5, "disagree": 0, "too_close_to_tell": 1}}, "PBE0-D3(BJ) against ωB97M-V": {"on_each_member's_sign": {"agree": 4, "disagree": 0}, "on_each_pair's_order": {"agree": 5, "disagree": 0, "too_close_to_tell": 1}, "mean_difference": 0.0775, "mean_absolute_difference_as_percent_of_the_mean_size": 7.1, "mean_absolute_difference_in_changes_between_members_as_percent_of_their_mean_size": 9.2}, "r²SCAN-D4 against ωB97M-V": {"on_each_member's_sign": {"agree": 4, "disagree": 0}, "on_each_pair's_order": {"agree": 5, "disagree": 0, "too_close_to_tell": 1}, "mean_difference": -0.0025, "mean_absolute_difference_as_percent_of_the_mean_size": 5.7, "mean_absolute_difference_in_changes_between_members_as_percent_of_their_mean_size": 14.9}, "B2GP-PLYP-D3(BJ) against ωB97M-V": {"on_each_member's_sign": {"agree": 4, "disagree": 0}, "on_each_pair's_order": {"agree": 5, "disagree": 0, "too_close_to_tell": 1}, "mean_difference": 0.152, "mean_absolute_difference_as_percent_of_the_mean_size": 13.9, "mean_absolute_difference_in_changes_between_members_as_percent_of_their_mean_size": 3.4}, "CCSD(T) against ωB97M-V": {"on_each_member's_sign": {"agree": 4, "disagree": 0}, "on_each_pair's_order": {"agree": 5, "disagree": 0, "too_close_to_tell": 1}, "mean_difference": -0.05, "mean_absolute_difference_as_percent_of_the_mean_size": 5.0, "mean_absolute_difference_in_changes_between_members_as_percent_of_their_mean_size": 10.5}}}]}